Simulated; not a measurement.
{"formula": "Pr3Ga3Ge2O10S3", "space_group": "P-62c", "property": "relaxed structure and ground state", "method": {"name": "r²SCANh", "program": "our DFT code", "in_general": "The crystal is relaxed with density functional theory in our DFT code, a plane-wave PAW code, using r²SCANh, a hybrid of r²SCAN with a tenth of exact exchange, with spin. DFT starts from a learned potential's guess (PET-MAD or PET-OMat) where that lies near the starting structure, and from the starting structure too where the guess goes far. A few collinear magnetic orders are tried wherever a moment survives, and the relaxation keeps the starting symmetry unless such an order lowers it. All this is at 0 K, for perfectly ordered crystals, without zero-point energy, spin–orbit coupling, a Hubbard U or long-range dispersion forces. Here r²SCAN relaxes each crystal first and searches its magnetic orders. r²SCANh then relaxes it again on a coarser k-mesh, and its energy is corrected to the usual mesh by the change that r²SCAN shows between the two. That leaves an error of about 2 meV per atom in an insulator, and up to 20 in a metal. Where both functionals give a crystal no moments and a gap of over 0.15 eV, and r²SCAN shows that the coarser mesh displaces its structure, that is corrected in the same way.", "caveats": ["Holding 4f in the core can leave false steps in formation energy against La and Lu, which keep it in the valence. We haven't measured them in r²SCANh. A frozen 4f shell overstates the lanthanides' contraction. In our r²SCAN tests against measured cells, insulators' volumes were typically 2% too large with Pr or Nd and 1 to 2% too small with Dy to Tm, against 0.5% too large with Y, La or Lu.", "Pr's filled 4f level can really lie above the anions' bands, and narrow the gap greatly. Pr₂O₃'s measured optical gap is 3.9 eV (quoted by Boust et al., arXiv:2110.00400), while in our test HSE06 gave 5.3 with that shell frozen.", "The starting structure is from Yan et al., Dalton Transactions, 2025, doi:10.1039/d5dt01100k, with one misprinted coordinate corrected.", "Our PAW files hold the 4f electrons of Pr in the core, as those of a trivalent ion, so its 4f moments and levels are left out unless a method treats that shell by name."]}, "notes": ["Pr is calculated as trivalent, with its 4f electrons held in the core, so their moment and levels are left out. Its PAW file is pslibrary's, regenerated by Quantum ESPRESSO 7.5's atomic code with an added f projector that was set by agreement with VASP."], "values": {"volume_Å3_per_atom": 15.52, "density_g_per_cm3": 5.27, "formation_energy_eV_per_atom": -2.377, "band_gap_eV": 4.53, "magnetic_order_without_4f_moments": "none"}, "structure": {"cell": {"a": 10.081, "c": 7.406}, "sites": [["Pr", "6h", 0.0293, 0.3846, 0.25], ["Ga", "6g", 0.8104, 0, 0], ["Ge", "4f", "1/3", "2/3", 0.0087], ["O", "2c", "1/3", "2/3", 0.25], ["O", "6g", 0.1766, 0, 0], ["O", "12i", 0.1602, 0.5045, 0.5356], ["S", "6h", 0.018, 0.6926, 0.25]], "relaxed_in": "r²SCANh", "starting_structure": "a measured one, from a paper's table", "before_relaxation": {"space_group": "P-62c", "cell": {"a": 10.092, "c": 7.425}, "sites": [["Pr", "6h", 0.0239, 0.3814, 0.25], ["Ga", "6g", 0.8094, 0, 0], ["Ge", "4f", "1/3", "2/3", 0.0114], ["O", "2c", "1/3", "2/3", 0.25], ["O", "6g", 0.1764, 0, 0], ["O", "12i", 0.16, 0.5033, 0.5342], ["S", "6h", 0.0163, 0.6903, 0.25]]}}, "notes_on_the_results": {"notes": ["Relaxed Pr₃Ga₃Ge₂O₁₀S₃: space group P-62c, 42 atoms in the primitive cell, 15.52 Å³ per atom, 5.27 g/cm³", "Neighbours: Pr has 7 O at 2.36 to 2.96 Å and 2 S at 3.14 and 3.16 Å [1 more S at 3.84 Å]. Ga has 2 O at 1.85 Å (113° apart) and 2 S at 2.26 Å [GaO₂S₂ tetrahedron, angles 105 to 113°]. Ge has 4 O (3 at 1.72 and 1 at 1.79 Å) [GeO₄, with angles of 101 and 116°]. O1 has 2 Ge at 1.79 Å (180° apart) and 3 Pr at 2.96 Å. O2 has 2 Ga at 1.85 Å (127° apart) and 2 Pr at 2.70 Å. O3 has 1 Ge at 1.72 Å and 2 Pr at 2.36 and 2.47 Å. S has 2 Ga at 2.26 Å (110° apart) and 2 Pr at 3.14 and 3.16 Å. The shortest Ga–Ga distance is 3.31 Å, Pr–Ge 3.46 Å, Ge–Ge 3.57 Å, Pr–Ga 3.62 Å and Pr–Pr 3.74 Å.", "Formation energy: −2.377 eV per atom, from double hcp Pr (space group P6_3/mmc), α-Ga (space group Cmce), Ge (space group Fd-3m), O₂ molecules and orthorhombic S₈ (space group Fddd).", "Holding 4f in the core can leave false steps in formation energy against La and Lu, which keep it in the valence. We haven't measured them in r²SCANh. A frozen 4f shell overstates the lanthanides' contraction. In our r²SCAN tests against measured cells, insulators' volumes were typically 2% too large with Pr or Nd and 1 to 2% too small with Dy to Tm, against 0.5% too large with Y, La or Lu. Pr's filled 4f level can really lie above the anions' bands, and narrow the gap greatly. Pr₂O₃'s measured optical gap is 3.9 eV (quoted by Boust et al., arXiv:2110.00400), while in our test HSE06 gave 5.3 with that shell frozen.", "Magnetism: no moments. Pr's 4f moment is left out, since its 4f electrons are held in the core.", "r²SCAN had relaxed the crystal to 15.60 Å³ per atom.", "Band gap (r²SCANh): 4.53 eV. Whether it is direct is left open, since the calculated cell is nearly 2 copies of a smaller one, whose bands it folds together. On this structure r²SCAN's gap is 3.77 eV."]}, "run_times": {"this_calculation": ["The learned potential PET-OMat, first guess at the structure, which DFT may not use (42 atoms): 14 s on 4 vCPUs (AMD EPYC).", "Our DFT code, r²SCAN single point, 3 runs (42 atoms): from 15 s (80 k-points) to 28 s (3×3×3 k-mesh, spin-polarised) on 16 vCPUs, summing to 63 s.", "Our DFT code, r²SCAN single point (42 atoms, 12 k-points): 13 s on 4 vCPUs (AMD EPYC).", "Our DFT code, r²SCAN relaxation (42 atoms, 3×3×3 k-mesh, 6 steps): 22 s on 16 vCPUs (AMD EPYC).", "Our DFT code, r²SCANh relaxation (42 atoms, 12 k-points, 6 steps): 9.8 min on 16 vCPUs (AMD EPYC).", "Our DFT code, r²SCAN single point with band energies, 2 runs (42 atoms, 3×3×3 k-mesh): 13 s (bands at 12 k-points) and 19 s (bands at 24 k-points) on 16 vCPUs (AMD EPYC).", "Our DFT code, r²SCANh single point with band energies (42 atoms, 12 k-points, bands at 1 k-point): 1.9 min on 16 vCPUs (AMD EPYC).", "Together these used 3.7 vCPU-hours."]}}